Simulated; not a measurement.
{"formula": "Hg2As3Br", "space_group": "C2/c", "property": "point defect", "of": {"defect": "interstitial H"}, "method": {"name": "r²SCAN+rVV10 supercell at one k-point, searched from several starting structures in PBEsol, corrected for its size, and set against HSE06's band edges", "program": "VASP 6.6.1, with our DFT code for the band edges and the permittivity, and pydefect 0.10.1 for the correction", "known_error": "Hydrogen's levels were 0.07 eV from measured ones on average in eight semiconductors; formation energies were 0.5 eV off for Schottky and Frenkel pairs, nearly all in halides, and a like calculation of neutral oxygen vacancies was 0.8 eV off."}, "notes": ["Charges from +1 to −1 were calculated, in a supercell of 48 atoms whose images lie 10.6 Å apart. There, at one mean-value k-point, away from Γ, VASP relaxed 14 defect structures with PBEsol, and then, with r²SCAN+rVV10, the best at each charge that the defect held. A relaxation stops, often at its first step in the second functional, once it is predicted to gain under 4 meV more in the first or 8 meV in the second, and that gain is counted. One that runs out of steps may have up to 50 meV left. The size correction (after Kumagai and Oba) uses a static permittivity of 18 to 21 by axis.", "H₂ is taken as no richer than at 1000 K and 1 bar, and all else is at 0 K. Steam and hydrogen's other gaseous compounds are counted only as solids at 0 K, so in a crystal that hydrogen reduces easily the true formation energy is higher.", "Only its likeliest places were calculated, so a lower one may have been missed. Only the nearest neighbours are listed, so longer bonds may be left out.", "The remaining notes are on the crystal's structure and ground state.", "Without spin–orbit coupling, a narrow gap in r²SCAN+rVV10 of a compound of Sb, Te, Hg or Tl can be too wide as well as too narrow."], "caution": "The crystal's structure or ground state is in some doubt; see the notes after the results.", "structure": {"cell": {"a": 8.121, "b": 9.32, "c": 8.171, "beta": 99.25}, "sites": [["Hg", "8f", 0.2213, 0.1321, 0.1538], ["As", "4e", 0, 0.295, 0.25], ["As", "8f", 0.1292, 0.4387, 0.4855], ["Br", "4e", 0, 0.8653, 0.25]], "relaxed_in": "r²SCAN+rVV10", "starting_structure": "a calculated one from the Materials Project"}, "values": {"host_band_gap_eV": 1.46, "stable_charges": [1, -1], "transition_levels": [{"charges": "+1/-1", "above_valence_band_eV": 1.26, "below_conduction_band_eV": 0.2}], "formation_energy_with_fermi_level_at_valence_band_top_eV": {"+1": 0.47, "-1": 3.0}, "formation_energy_with_fermi_level_in_mid_gap_eV": 1.2, "growth_for_these_energies": {"favours_the_defect": "most", "chemical_potentials_from_elements_at_0_K_eV": {"H": -0.71}, "in_equilibrium_with": ["H₂ gas at 1000 K and 1 bar"]}}, "ground_state": {"method": "r²SCAN+rVV10", "program": "our DFT code", "energy_above_hull_meV_per_atom": 0, "magnetic_order": "none"}, "notes_on_the_results": {"notes": ["Aligned by the mean electrostatic potential, HSE06's valence-band top lies 0.14 eV below r²SCAN+rVV10's, and its conduction-band bottom 0.16 eV above r²SCAN+rVV10's, whose gap is 1.16 eV with the supercell's settings. These values leave out spin–orbit coupling, which hardly changes the ground state's gap. Unless it is said below, a deep level stays put while those edges move, so its depth changes by that edge's shift.", "The level (+1/−1) takes more than one electron at once (negative U), and there the charge 0 lies 0.19 eV higher by a hydrogen-like estimate.", "At a charge of +1, it has 1 As at 1.53 Å. At a charge of −1, it has 1 As at 1.56 Å.", "The remaining notes are on the crystal's structure and ground state.", "Learned potentials relaxed some other structures of this formula and put them higher, and DFT didn't calculate them, so one may still be lower."]}, "run_times": {"this_property": ["Our DFT code, r²SCAN single point, 2 runs (12 atoms): 11 s (32 k-points) and 27 s (147 k-points) on 4 vCPUs (AMD EPYC).", "Our DFT code, r²SCAN single point with band energies, 3 runs (12 atoms, 32 k-points): from 8 s (bands at 55 k-points) to 11 s (bands at 72 k-points) on 16 vCPUs (AMD EPYC), summing to 28 s.", "Our DFT code, HSE06 single point with band energies (12 atoms, 63 k-points, bands at 8 k-points): 3.6 min on 16 vCPUs (AMD EPYC).", "Our DFT code, r²SCAN single point with band energies (12 atoms, 75 k-points, bands at 4 k-points): 18 s on 4 vCPUs (Intel Xeon).", "Our DFT code, r²SCAN DFPT Γ-point phonons, permittivity and Born charges with their ground state (12 atoms, 75 k-points, further k-points of its own for the field's response): 3.1 min on 16 vCPUs (Intel Xeon).", "pydefect, finite-size charge corrections, 14 runs: 1 to 2 s each on 4 vCPUs, summing to 25 s.", "Its runs, timed or not, include those on the perfect crystal, and any on an element, but not those behind its hull of competing phases."]}}